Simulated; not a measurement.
{"material": "amorphous SiO₂/largely crystalline HfO₂ with an oxide layer of 50% Eu and 50% Nb", "family": "dipole layers between amorphous silica and largely crystalline hafnia", "design": {"dopant": "Eu", "codopant": "Nb", "share": 50}, "added_cations_1e14_per_cm2": {"Eu": 3.63, "Nb": 3.63}, "method": "Learned potentials made this structure. NEP89 quenched the two films, and PET-MAD relaxed them, and then, with every mass set to 25 u, melted the middle of the stack at 5000 K, held it at 3200 K for 4.5 ps, cooled it to 1400 K in 9 ps and then to 100 K, and relaxed it. r²SCAN in VASP at 420 eV (PAW, Γ point, dipole correction) then relaxed it for up to 12 steps, towards 0.12 eV/Å. Atoms tagged 0 stayed where the potentials put them, and those tagged 2 moved as one body. A threshold shift is the vacuum step of a blank, which is the same stack with a layer of HfO₂, less this stack's. The learned potential is poor for open 4f shells, so it melted Y in place of Eu, and only the DFT relaxation tells the two apart. There Eu is trivalent, with its 4f electrons held in the core, so their levels are left out of the gap. Our DFT code has no PAW file of Eu, Gd or Yb with 4f in the core, so VASP calculated these cells. The undoped ones are our DFT code's.", "check_against_measurements": "This method missed its check: for six elements, differences between mean shifts were 0.32 V off, where 0.25 was allowed and predicting no change gives 0.44. That supports a large change's direction, and not its size. The other quantities are unchecked. No measured shift was compared for Eu. No measured shift was compared for Nb.", "limits": "There is no silicon channel, gate metal or fixed charge, and the layer was put at the interface by hand. The potentials have no explicit long-range electrostatics. PET-MAD's energies favour large dipoles more than r²SCAN's do, so it probably exaggerates differences between layers. The slab's free faces can set its gap. The melt's height is fixed by an assumed volume for each oxide, which the added thickness mostly repeats.", "note": "This is one small glass. Its step scatters from glass to glass by 0.6 to 1.2 V, depending on the layer, so only the mean of many is a prediction. A state's shares are of its weight inside VASP's PAW spheres, and another division would give other shares.", "zero_of_the_shifts": "The blank only adds HfO₂ to HfO₂, which should shift nothing, yet its vacuum step lies 0.26 ± 0.05 V from that of the stack with no layer, for an unknown cause. So the zero of these shifts is unsure by about that much, and those from the blank were mostly more negative than the measured ones. This layer's mean shift is negative from the blank and positive from the stack with no layer, so the calculation doesn't show which way it moves a threshold.", "threshold_shift_of_all_cells_V": {"mean": -0.213, "standard_error": 0.067, "cells": 127, "mean_from_the_stack_with_no_layer": 0.052}, "r2SCAN": {"vacuum_step_hafnia_less_silica_eV": -1.564, "slab_gap_eV": 3.02, "highest_filled_state_shares": {"O": 0.92, "Si": 0.0, "Hf": 0.07, "Eu": 0.01, "Nb": 0.0}, "lowest_empty_state_shares": {"O": 0.17, "Si": 0.0, "Hf": 0.06, "Eu": 0.02, "Nb": 0.75}, "threshold_shift_V": -0.024, "largest_force_left_eV_per_angstrom": 0.761, "dopants": {"Eu": {"effective_coordination_number": 5.97, "oxygen_bond_angstrom": 2.33, "share_of_its_oxygens_on_Si": 0.38, "share_of_its_oxygens_on_Hf": 0.48}, "Nb": {"effective_coordination_number": 4.86, "oxygen_bond_angstrom": 1.955, "share_of_its_oxygens_on_Si": 0.17, "share_of_its_oxygens_on_Hf": 0.61}}, "Si_O_Si_bridges": 43, "oxygens_on_one_Si": 10, "O_O_bonds": 0}, "structure_from_the_learned_potentials": {"cell_angstrom": [10.5, 10.5, 29.0], "elements": "O Si O O Si O O O O O O O Si Si O O Si Si O O Si O O O O O O Si Si O Si Si O Si Si Si O Si O O O Si Si O O O O O Si Si O O Si Si O O O O O O Si O O O O Si O O O O Si O O O O Hf O O Hf O O O O O O O Hf O O O O O O Hf O O O O Hf O O O Hf Hf O O Hf Hf O O O O O O O O Hf O Hf O Hf Hf O Hf O Hf O Hf O Hf Hf O Hf O O Hf O Hf Hf O O Hf O Hf O O Eu Nb O Eu Eu O O Nb O Eu O O Nb O O O Nb O O O O O", "tags": "111010100010011100000100100111111011000101011111000100100001010010110010122222112211112221212122112212111122211111121222122221212111212122211211111111111111111111111111", "positions_angstrom": [[4.801, 3.457, 13.512], [2.029, 7.995, 11.829], [2.139, 2.465, 10.19], [10.174, 3.996, 5.095], [6.322, 4.12, 13.094], [6.128, 1.006, 5.573], [4.338, 3.668, 10.344], [4.032, 7.667, 8.196], [0.287, 7.834, 7.411], [8.171, 8.088, 7.761], [7.262, 2.886, 12.782], [9.475, 1.37, 5.486], [5.433, 10.312, 6.467], [3.688, 4.783, 9.371], [9.757, 8.742, 9.783], [9.342, 0.057, 11.922], [9.619, 8.668, 8.161], [2.504, 10.096, 6.729], [2.319, 4.42, 5.474], [2.261, 8.677, 5.927], [0.765, 8.012, 5.866], [7.051, 6.9, 9.891], [1.303, 0.606, 6.356], [10.314, 9.224, 5.256], [8.896, 8.031, 12.218], [5.412, 8.695, 6.15], [7.575, 3.194, 5.397], [0.766, 5.35, 13.154], [4.74, 8.927, 11.762], [4.718, 5.95, 9.772], [9.174, 7.515, 13.76], [3.813, 2.154, 10.366], [10.351, 3.973, 9.603], [4.936, 7.294, 6.892], [5.882, 6.302, 10.842], [1.244, 3.87, 10.429], [6.409, 2.52, 7.699], [6.594, 1.3, 8.76], [6.242, 6.45, 7.339], [2.196, 5.081, 9.913], [8.523, 5.543, 8.319], [9.772, 9.098, 11.357], [10.264, 0.127, 6.14], [7.672, 1.194, 9.876], [0.828, 4.192, 11.978], [3.28, 8.794, 12.482], [7.755, 7.633, 14.578], [5.384, 7.448, 11.848], [9.132, 2.937, 5.804], [0.816, 5.0, 5.727], [6.099, 10.469, 7.95], [2.305, 7.876, 10.217], [6.217, 2.586, 6.074], [9.75, 4.507, 8.193], [1.69, 6.598, 12.581], [9.269, 3.171, 7.408], [0.504, 5.069, 7.325], [4.152, 6.164, 6.016], [0.719, 6.55, 5.163], [4.443, 9.317, 10.208], [3.755, 4.588, 6.246], [6.32, 5.096, 11.805], [2.544, 9.824, 8.321], [3.454, 4.271, 7.81], [0.792, 9.041, 11.952], [7.463, 6.754, 8.332], [2.115, 0.541, 16.328], [5.776, 9.892, 12.53], [3.888, 0.28, 6.326], [4.923, 3.544, 5.748], [3.312, 8.687, 9.221], [9.679, 10.195, 7.603], [9.377, 7.752, 20.346], [2.956, 2.441, 21.885], [0.23, 2.432, 22.08], [4.36, 7.682, 22.375], [2.988, 0.684, 23.836], [8.24, 0.684, 23.836], [5.138, 3.927, 15.701], [3.993, 0.604, 20.322], [0.224, 5.929, 22.084], [8.234, 4.183, 23.85], [6.517, 2.482, 15.933], [1.651, 3.73, 19.807], [2.238, 7.805, 20.028], [1.23, 4.565, 14.491], [9.607, 4.179, 22.375], [2.984, 4.181, 23.845], [0.549, 0.678, 23.895], [0.471, 5.902, 18.908], [2.947, 5.927, 21.888], [1.823, 7.896, 16.6], [8.197, 5.927, 21.89], [5.565, 5.544, 19.122], [8.206, 2.443, 21.889], [0.23, 9.427, 22.076], [6.904, 0.262, 19.65], [5.601, 7.618, 17.08], [1.698, 2.432, 23.467], [8.236, 7.68, 23.84], [9.468, 7.215, 16.853], [5.795, 7.687, 23.905], [2.421, 9.722, 19.744], [8.205, 1.479, 16.104], [9.794, 2.188, 15.094], [9.386, 3.887, 20.193], [4.36, 4.183, 22.375], [6.948, 2.435, 23.472], [5.476, 9.432, 22.083], [4.43, 0.574, 14.662], [9.486, 0.928, 20.247], [6.536, 4.921, 14.525], [7.757, 8.831, 18.189], [4.087, 4.379, 20.22], [6.471, 3.733, 19.679], [0.545, 7.68, 23.9], [2.28, 5.832, 19.718], [5.8, 0.683, 23.897], [9.612, 7.678, 22.372], [5.793, 4.183, 23.904], [5.824, 9.138, 18.584], [4.366, 0.685, 22.371], [2.984, 7.68, 23.842], [6.944, 5.932, 23.475], [5.481, 2.436, 22.082], [3.255, 2.464, 19.772], [5.473, 5.935, 22.089], [8.82, 9.556, 19.646], [2.954, 9.431, 21.887], [1.183, 2.872, 15.504], [9.205, 5.88, 19.678], [7.861, 0.337, 14.374], [1.696, 9.428, 23.467], [5.39, 7.585, 19.847], [8.206, 9.43, 21.888], [7.588, 2.187, 19.829], [0.542, 4.179, 23.901], [9.617, 0.68, 22.37], [6.946, 9.432, 23.469], [1.617, 1.147, 19.489], [9.673, 10.286, 16.272], [1.692, 5.927, 23.471], [5.755, 10.341, 16.779], [0.144, 2.518, 19.137], [3.809, 5.637, 15.542], [3.354, 2.777, 15.511], [6.147, 9.356, 14.786], [3.57, 1.852, 13.678], [10.27, 8.482, 14.507], [7.374, 6.425, 16.453], [7.335, 0.941, 12.028], [3.692, 9.683, 18.138], [8.653, 2.11, 18.082], [3.662, 7.214, 16.4], [3.837, 1.474, 11.856], [10.225, 0.155, 14.053], [7.588, 6.018, 18.645], [3.623, 6.09, 18.28], [3.869, 0.693, 16.729], [5.833, 4.922, 17.231], [5.004, 1.418, 9.577], [9.803, 6.007, 13.549], [0.064, 8.639, 16.811], [0.207, 9.336, 18.626], [4.053, 2.112, 17.934], [1.707, 1.597, 13.813], [0.725, 3.064, 17.361], [4.177, 8.382, 15.105]]}, "structure_after_r2SCAN": {"cell_angstrom": [10.5, 10.5, 29.0], "elements": "O Si O O Si O O O O O O O Si Si O O Si Si O O Si O O O O O O Si Si O Si Si O Si Si Si O Si O O O Si Si O O O O O Si Si O O Si Si O O O O O O Si O O O O Si O O O O Si O O O O Hf O O Hf O O O O O O O Hf O O O O O O Hf O O O O Hf O O O Hf Hf O O Hf Hf O O O O O O O O Hf O Hf O Hf Hf O Hf O Hf O Hf O Hf Hf O Hf O O Hf O Hf Hf O O Hf O Hf O O Eu Nb O Eu Eu O O Nb O Eu O O Nb O O O Nb O O O O O", "tags": "111010100010011100000100100111111011000101011111000100100001010010110010122222112211112221212122112212111122211111121222122221212111212122211211111111111111111111111111", "positions_angstrom": [[5.284, 2.976, 13.322], [2.104, 7.92, 11.802], [2.122, 2.421, 10.022], [10.174, 3.996, 5.095], [6.65, 3.972, 12.97], [6.128, 1.006, 5.573], [4.278, 3.64, 10.378], [4.032, 7.667, 8.196], [0.287, 7.834, 7.411], [8.171, 8.088, 7.761], [7.845, 3.003, 12.554], [9.475, 1.37, 5.486], [5.433, 10.312, 6.467], [3.68, 4.769, 9.379], [9.825, 8.706, 9.759], [9.6, 0.15, 11.795], [9.619, 8.668, 8.161], [2.504, 10.096, 6.729], [2.319, 4.42, 5.474], [2.261, 8.677, 5.927], [0.765, 8.012, 5.866], [7.055, 6.888, 9.889], [1.303, 0.606, 6.356], [10.314, 9.224, 5.256], [8.876, 8.184, 12.163], [5.412, 8.695, 6.15], [7.575, 3.194, 5.397], [0.792, 5.288, 13.011], [4.788, 8.936, 11.718], [4.712, 5.927, 9.806], [9.204, 7.373, 13.56], [3.781, 2.11, 10.29], [10.329, 3.973, 9.608], [4.936, 7.294, 6.892], [5.902, 6.278, 10.85], [1.253, 3.812, 10.354], [6.409, 2.52, 7.699], [6.594, 1.3, 8.76], [6.242, 6.45, 7.339], [2.175, 5.067, 9.878], [8.523, 5.543, 8.319], [9.865, 9.141, 11.295], [10.264, 0.127, 6.14], [7.73, 1.186, 9.814], [0.945, 4.056, 11.942], [3.342, 8.727, 12.475], [7.834, 7.397, 14.433], [5.449, 7.459, 11.842], [9.132, 2.937, 5.804], [0.816, 5.0, 5.727], [6.099, 10.469, 7.95], [2.332, 7.853, 10.192], [6.217, 2.586, 6.074], [9.75, 4.507, 8.193], [1.78, 6.504, 12.499], [9.269, 3.171, 7.408], [0.504, 5.069, 7.325], [4.152, 6.164, 6.016], [0.719, 6.55, 5.163], [4.454, 9.316, 10.178], [3.755, 4.588, 6.246], [6.336, 5.069, 11.804], [2.544, 9.824, 8.321], [3.454, 4.271, 7.81], [0.852, 8.946, 11.964], [7.463, 6.754, 8.332], [1.949, -0.423, 15.801], [5.807, 9.921, 12.466], [3.888, 0.28, 6.326], [4.923, 3.544, 5.748], [3.318, 8.688, 9.205], [9.679, 10.195, 7.603], [9.74, 7.081, 19.926], [3.444, 1.747, 21.452], [0.718, 1.739, 21.646], [4.848, 6.988, 21.942], [3.476, -0.01, 23.402], [8.728, -0.009, 23.403], [5.422, 3.498, 15.533], [4.542, -0.12, 19.822], [0.712, 5.235, 21.651], [8.722, 3.49, 23.417], [6.762, 2.087, 15.776], [2.029, 3.016, 19.501], [2.191, 7.032, 19.854], [1.136, 4.662, 14.45], [10.095, 3.486, 21.942], [3.472, 3.487, 23.412], [1.038, -0.016, 23.461], [0.711, 5.118, 18.528], [3.436, 5.233, 21.454], [1.936, 7.205, 16.339], [8.686, 5.233, 21.456], [5.827, 5.021, 18.997], [8.695, 1.749, 21.456], [0.719, 8.734, 21.643], [7.278, -0.229, 19.399], [5.69, 7.161, 17.048], [2.186, 1.738, 23.034], [8.725, 6.986, 23.407], [9.649, 6.8, 16.702], [6.284, 6.993, 23.472], [2.457, 8.897, 19.526], [8.506, 1.164, 15.919], [9.987, 1.981, 14.902], [9.791, 3.231, 19.855], [4.848, 3.49, 21.941], [7.437, 1.741, 23.039], [5.965, 8.738, 21.65], [4.466, 0.326, 14.628], [9.868, 0.266, 19.851], [6.792, 4.632, 14.47], [7.79, 8.201, 18.08], [4.472, 3.617, 19.794], [6.934, 3.291, 19.524], [1.034, 6.987, 23.466], [2.461, 5.107, 19.424], [6.288, -0.01, 23.464], [10.1, 6.984, 21.939], [6.281, 3.49, 23.47], [5.939, 8.811, 18.524], [4.854, -0.008, 21.938], [3.473, 6.986, 23.409], [7.432, 5.239, 23.042], [5.969, 1.742, 21.649], [3.627, 1.702, 19.323], [5.962, 5.241, 21.655], [9.095, 8.917, 19.309], [3.443, 8.737, 21.453], [1.301, 2.866, 15.211], [9.45, 5.221, 19.318], [8.036, 0.081, 14.217], [2.185, 8.734, 23.034], [5.41, 7.006, 19.79], [8.695, 8.737, 21.454], [7.965, 1.691, 19.548], [1.031, 3.485, 23.468], [10.105, -0.014, 21.936], [7.435, 8.738, 23.036], [1.973, 0.447, 19.256], [9.727, 9.939, 16.2], [2.181, 5.234, 23.038], [5.848, 9.843, 16.778], [0.525, 1.858, 18.822], [4.28, 5.419, 15.158], [3.408, 2.886, 15.12], [6.344, 9.131, 14.634], [3.74, 1.668, 13.584], [10.395, 8.155, 14.384], [7.488, 6.102, 16.307], [7.535, 0.944, 12.016], [3.66, 8.777, 17.916], [9.003, 1.709, 17.83], [3.859, 6.722, 16.34], [3.708, 1.316, 11.709], [10.604, -0.072, 13.974], [7.774, 5.519, 18.443], [3.77, 5.537, 18.029], [3.706, -0.398, 16.412], [5.956, 4.414, 17.118], [5.033, 1.44, 9.546], [9.779, 5.908, 13.122], [0.291, 8.194, 16.468], [0.526, 8.783, 18.375], [3.941, 1.272, 17.369], [1.821, 1.491, 13.731], [1.104, 2.46, 17.067], [4.177, 8.372, 15.285]]}, "run_times": ["melt and quench of 2 cells with the learned potential PET-MAD, 64 runs (168 atoms): 2,501 to 6,194 s each on 4 vCPUs (AMD EPYC, Intel Xeon).", "r²SCAN relaxation in VASP, 128 runs (168 atoms): 1,434 to 18,487 s each on 16 vCPUs (AMD EPYC, Intel Xeon).", "HSE06 single point in VASP, 4 runs (168 atoms): 1,682 to 2,807 s each on 16 vCPUs (AMD EPYC, Intel Xeon)."]}